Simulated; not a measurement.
{"material": "LaAuSn", "space_group": "P6_3mc (186)", "method": "Plane-wave PAW DFT in our DFT code, on a perfect, fully ordered crystal, which may really be disordered, or stable only at another pressure or temperature. The main method, r²SCAN, relaxed it at 0 K within its space group, and searched its primitive cell for a lower electronic or magnetic state. Its Fermi surface is in r²SCAN, PBEsol, LAK (the meta-GGA of Lebeda, Aschebrock and Kümmel), HSE06 and r²SCAN with spin–orbit coupling, all from that structure and any moments, with no further search. Spin–orbit coupling is left out unless it's named. The interpolated bands were cut into sheets at a row of energies, for a thermal mean at 295 K, and Chambers's formula was summed over the electrons' semiclassical orbits on them, without magnetic breakdown. Except in any section on phonons, the scattering isn't calculated. Every state is assumed to have either the same mean free path λ or the same relaxation time, whose size then cancels from the weak-field Hall coefficient.", "definitions": "The Hall tensor R is that of E = (R B) × J, and is negative for electrons. Its mean is a third of its trace. The Hall density is 1/|eR|, from that mean, and counts the carriers only for a single round pocket. ρλ is the resistivity times an equal path, and its mean is that of the mean conductivity. The Hall mobility is the size of the mean R over the mean resistivity, so in an anisotropic metal it mixes directions. It's left out where the anisotropy is extreme, or puts it above the mobility for every choice of axes. The ballistic conductance is per area of the named plane. x lies along a, y in the plane of a and b, and z at right angles to both.", "tests": "Our tests, as shares of a Hall tensor's largest component (or of 0.5e-10 m³/C, if that is more), for assumed scattering: in the main method, finer meshes and sheets moved about 4,000 metals' tensors at 0 K by a median 0.3%, about one in 100 by over 10%, and the worst by 56%. Our own sum over the triangles stands in for the orbits where the usual sheets failed, where ρλ differs over tenfold between directions, or where the tensors at 0 and 295 K lie very far apart. In PBEsol, VASP with BoltzTraP2 repeated 131 cells of up to 8 atoms within a median 2.5% for equal paths and 5% for equal times, though a tenth were over about 20% off, and the worst 73%. The finer settings moved the mean transverse magnetoresistance at 100 T nm by a median 0.3% of itself and up to 20%, where it's over 0.001%. HSE06's k-mesh is twice as coarse as the others', and neither it nor the phonons' meshes were tested.", "lab_check": "Our Hall coefficients missed their lab check, which was fixed beforehand for equal paths. In 15 nonmagnetic compounds at room temperature, two of them silicides and none an aluminide, the main method's differed from the measured ones by a median 59%, with one sign wrong, and 5 of 14 elements' signs were wrong too. For equal times the compounds' differed by 57%, with no sign wrong. With the phonons' own scattering they differed by 39%, with no sign wrong, in the 14 that gave a value. Most of the measurements are of films or were read off figures, and three doubtful ones were left out. Other studies of three of our worst misses, which we looked for only afterwards, differ from those used by up to tenfold and lie nearer to ours, so these figures may overstate our errors up to twofold.", "doubts": ["Some of these results are doubtful; see the notes after them."], "with_the_phonons'_scattering": "Its phonons weren't calculated, so its stability is unchecked too.", "Hall_coefficient_at_295_K_for_assumed_scattering_1e-10_m3_C": {"r²SCAN": {"equal_mean_free_paths": {"field along a": 2.21, "field along c": 273.0, "mean": 92.5}, "equal_relaxation_times": {"field along a": 399.0, "field along c": 636.0, "mean": 478.0}}, "PBEsol": {"equal_mean_free_paths": {"field along a": -31.5, "field along c": 134.0, "mean": 23.6}, "equal_relaxation_times": {"field along a": 229.0, "field along c": 383.0, "mean": 280.0}}, "LAK": {"equal_mean_free_paths": {"field along a": -38.6, "field along c": 241.0, "mean": 54.7}, "equal_relaxation_times": {"field along a": 330.0, "field along c": 545.0, "mean": 402.0}}, "HSE06": {"equal_mean_free_paths": {"field along a": -46.9, "field along c": 158.0, "mean": 21.5}, "equal_relaxation_times": {"field along a": 408.0, "field along c": 546.0, "mean": 454.0}}, "r²SCAN with spin–orbit coupling": {"equal_mean_free_paths": {"field along a": -35.4, "field along c": 239.0, "mean": 56.2}, "equal_relaxation_times": {"field along a": 344.0, "field along c": 628.0, "mean": 439.0}}}, "its_mean_for_equal_paths": {"sign": "All 5 methods with a value have it positive, though they share that assumption.", "range_across_methods_1e-10_m3_C": 71.0, "as_percent_of_their_mean_size": 140.0}, "from_that_mean": {"r²SCAN": {"sign": "as of holes", "Hall_density_1e22_per_cm3": 0.0675, "Hall_density_per_atom": 0.0178, "Hall_mobility_for_each_nm_of_path_cm2_V_s": 3.42}, "PBEsol": {"sign": "as of holes", "Hall_density_1e22_per_cm3": 0.264, "Hall_density_per_atom": 0.0698, "Hall_mobility_for_each_nm_of_path_cm2_V_s": 1.29}, "LAK": {"sign": "as of holes", "Hall_density_1e22_per_cm3": 0.114, "Hall_density_per_atom": 0.0301, "Hall_mobility_for_each_nm_of_path_cm2_V_s": 2.35}, "HSE06": {"sign": "as of holes", "Hall_density_1e22_per_cm3": 0.29, "Hall_density_per_atom": 0.0766, "Hall_mobility_for_each_nm_of_path_cm2_V_s": 0.936}, "r²SCAN with spin–orbit coupling": {"sign": "as of holes", "Hall_density_1e22_per_cm3": 0.111, "Hall_density_per_atom": 0.0293, "Hall_mobility_for_each_nm_of_path_cm2_V_s": 2.07}}, "by_band_in_r²SCAN_for_equal_paths": {"about": "The bands near the Fermi level, upwards in energy, but for those with next to no part. Two that a screw axis sticks together on a face of the zone count as one.", "bands": [{"percent_of_the_conductivity": 0.0, "part_of_the_mean_Hall_coefficient_1e-10_m3_C": 0.163}, {"percent_of_the_conductivity": 58.0, "part_of_the_mean_Hall_coefficient_1e-10_m3_C": 210.0}, {"percent_of_the_conductivity": 41.9, "part_of_the_mean_Hall_coefficient_1e-10_m3_C": -118.0}]}, "magnetoresistance": {"about": "The rise of the resistivity in a field, in % and to no finer than 0.001, for equal paths. It depends only on the field times the path. A mean is over fields and currents along x, y and z. These values have no lab check.", "transverse_mean": {"r²SCAN": {"100 T nm": 2.3, "1000 T nm": 99.0}, "PBEsol": {"100 T nm": 2.2, "1000 T nm": 88.0}, "LAK": {"100 T nm": 2.0, "1000 T nm": 97.0}, "HSE06": {"100 T nm": 2.5, "1000 T nm": 120.0}, "r²SCAN with spin–orbit coupling": {"100 T nm": 2.7, "1000 T nm": 100.0}}, "longitudinal_mean": {"r²SCAN": {"100 T nm": 0.39, "1000 T nm": 8.7}, "PBEsol": {"100 T nm": 0.48, "1000 T nm": 10.0}, "LAK": {"100 T nm": 0.37, "1000 T nm": 8.1}, "HSE06": {"100 T nm": 0.51, "1000 T nm": 9.5}, "r²SCAN with spin–orbit coupling": {"100 T nm": 0.52, "1000 T nm": 10.0}}, "in_r²SCAN_at_100_T_nm": {"field along x": {"current along x": 0.44, "current along y": 2.0, "current along z": 2.0}, "field along y": {"current along x": 2.0, "current along y": 0.46, "current along z": 2.0}, "field along z": {"current along x": 2.9, "current along y": 2.9, "current along z": 0.25}}}, "Fermi_surface": {"r²SCAN": {"rho_lambda_1e-16_ohm_m2": {"along a": 228.0, "along c": 428.0, "mean": 270.0}, "mean_speed_1e5_m_s": 4.3, "ballistic_conductance_1e15_S_m2": {"(0001)": 0.02, "(10-10)": 0.0307, "(11-20)": 0.0305, "(10-11)": 0.0291}}, "PBEsol": {"rho_lambda_1e-16_ohm_m2": {"along a": 153.0, "along c": 299.0, "mean": 183.0}, "mean_speed_1e5_m_s": 3.91, "ballistic_conductance_1e15_S_m2": {"(0001)": 0.0298, "(10-10)": 0.0459, "(11-20)": 0.0453, "(10-11)": 0.0432}}, "LAK": {"rho_lambda_1e-16_ohm_m2": {"along a": 206.0, "along c": 315.0, "mean": 233.0}, "mean_speed_1e5_m_s": 4.66, "ballistic_conductance_1e15_S_m2": {"(0001)": 0.0258, "(10-10)": 0.0347, "(11-20)": 0.0343, "(10-11)": 0.0333}}, "HSE06": {"rho_lambda_1e-16_ohm_m2": {"along a": 190.0, "along c": 398.0, "mean": 230.0}, "mean_speed_1e5_m_s": 5.61, "ballistic_conductance_1e15_S_m2": {"(0001)": 0.0232, "(10-10)": 0.0367, "(11-20)": 0.0368, "(10-11)": 0.0344}}, "r²SCAN with spin–orbit coupling": {"rho_lambda_1e-16_ohm_m2": {"along a": 232.0, "along c": 415.0, "mean": 272.0}, "mean_speed_1e5_m_s": 3.71, "ballistic_conductance_1e15_S_m2": {"(0001)": 0.0204, "(10-10)": 0.0303, "(11-20)": 0.0302, "(10-11)": 0.0289}}}, "at_0_K": {"Hall_coefficient_1e-10_m3_C": {"r²SCAN": {"equal_mean_free_paths": {"field along a": -334.0, "field along c": 243.0, "mean": -141.0}, "equal_relaxation_times": {"field along a": 614.0, "field along c": 1030.0, "mean": 753.0}}, "PBEsol": {"equal_mean_free_paths": {"field along a": -194.0, "field along c": 76.7, "mean": -104.0}, "equal_relaxation_times": {"field along a": 361.0, "field along c": 575.0, "mean": 432.0}}, "LAK": {"equal_mean_free_paths": {"field along a": -241.0, "field along c": 184.0, "mean": -99.0}, "equal_relaxation_times": {"field along a": 448.0, "field along c": 746.0, "mean": 547.0}}, "HSE06": {"equal_mean_free_paths": {"field along a": -271.0, "field along c": -11.4, "mean": -184.0}, "equal_relaxation_times": {"field along a": 541.0, "field along c": 668.0, "mean": 583.0}}, "r²SCAN with spin–orbit coupling": {"equal_mean_free_paths": {"field along a": -214.0, "field along c": 363.0, "mean": -21.6}, "equal_relaxation_times": {"field along a": 422.0, "field along c": 929.0, "mean": 591.0}}}, "largest_change_of_a_component_with_finer_meshes_and_sheets_in_r²SCAN": {"equal_mean_free_paths": {"1e-10_m3_C": 0.98, "percent_of_the_largest_component": 0.3}, "equal_relaxation_times": {"1e-10_m3_C": 1.2, "percent_of_the_largest_component": 0.1}}}, "copper_calculated_likewise": {"Hall_coefficient_at_295_K_1e-10_m3_C": {"with_the_phonons'_scattering": {"r²SCAN": -0.399, "PBEsol": -0.389, "RPBE": -0.477}, "equal_mean_free_paths": {"r²SCAN": -0.357, "PBEsol": -0.358, "LAK": -0.35, "HSE06": -0.375}, "equal_relaxation_times": {"r²SCAN": -0.452, "PBEsol": -0.453, "LAK": -0.444, "HSE06": -0.472}}, "transverse_magnetoresistance_at_100_T_nm_percent": {"r²SCAN": 0.027, "PBEsol": 0.027, "LAK": 0.027, "HSE06": 0.028}}, "structure_in_r²SCAN": {"conventional_cell": {"lengths_A": [4.7595, 4.7595, 8.0739], "angles_deg": [90.0, 90.0, 120.0]}, "primitive_vectors_A": [[4.7595, 0.0, 0.0], [-2.3798, 4.1219, 0.0], [0.0, 0.0, 8.0739]], "fractional_sites": [["La", 0.0, 0.0, 0.0], ["La", 0.0, 0.0, 0.5], ["Au", 0.3333, 0.6667, 0.2035], ["Au", 0.6667, 0.3333, 0.7035], ["Sn", 0.3333, 0.6667, 0.7753], ["Sn", 0.6667, 0.3333, 0.2753]]}, "notes_on_the_results": {"doubts": ["In r²SCAN, PBEsol, LAK, HSE06 and r²SCAN with spin–orbit coupling its Fermi surface is small, so a slight shift of its bands or slight doping could change these values greatly."]}, "run_times": ["r²SCAN relaxation of the crystal, with a search for lower electronic states, in our DFT code (6 atoms): 142 s on 32 vCPUs (Intel Xeon).", "r²SCAN Fermi sheets at 295 K, with their orbits in a magnetic field, in our DFT code (6 atoms): 128 s on 16 vCPUs (Intel Xeon).", "r²SCAN Fermi sheets at 0 K, with their orbits in a magnetic field, in our DFT code, 2 runs (6 atoms): 12 to 61 s each on 16 vCPUs (AMD EPYC, Intel Xeon).", "PBEsol Fermi sheets at 295 K, with their orbits in a magnetic field, in our DFT code (6 atoms): 71 s on 16 vCPUs (AMD EPYC).", "PBEsol Fermi sheets at 0 K, with their orbits in a magnetic field, in our DFT code (6 atoms): 19 s on 16 vCPUs (Intel Xeon).", "LAK Fermi sheets at 295 K, with their orbits in a magnetic field, in our DFT code (6 atoms): 57 s on 16 vCPUs (AMD EPYC).", "LAK Fermi sheets at 0 K, with their orbits in a magnetic field, in our DFT code (6 atoms): 16 s on 16 vCPUs (AMD EPYC).", "HSE06 Fermi sheets at 295 K, with their orbits in a magnetic field, in our DFT code (6 atoms): 148 s on 16 vCPUs (Intel Xeon).", "HSE06 Fermi sheets at 0 K, with their orbits in a magnetic field, in our DFT code (6 atoms): 42 s on 16 vCPUs (AMD EPYC).", "r²SCAN with spin–orbit coupling Fermi sheets at 295 K, with their orbits in a magnetic field, in our DFT code (6 atoms): 659 s on 16 vCPUs (AMD EPYC 9755).", "r²SCAN with spin–orbit coupling Fermi sheets at 0 K, with their orbits in a magnetic field, in our DFT code (6 atoms): 102 s on 16 vCPUs (AMD EPYC 9755)."]}